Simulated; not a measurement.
{"molecule": "ZrCl2(OH)2", "what": "The cross section and rate for the ionisation of dichlorodihydroxozirconium by electrons, with its polarisability, in the gas", "formula": "H2Cl2O2Zr", "ligands": {"OH": "hydroxo"}, "about": "Each species is calculated as one molecule in vacuum, in its lowest form found. Molecules are chosen to fill series, and some have never been made.", "series": ["The ions of MCl2(OH)2, in the gas", "The ions of Zr(OH)2X2, in the gas", "The ions of ZrCl2X2, in the gas", "The ions of ZrClₙ(OH)2, in the gas", "The ions of ZrCl₄₋ₙ(OH)ₙ, in the gas", "The ions of ZrCl2(OH)ₙ, in the gas"], "method": {"structure": "The lowest form found of the neutral, a singlet, from starts that the learned potential OrbMol-v2 proposed. It was relaxed in ωB97X-D3(BJ), in PySCF.", "cross_section": "The binary-encounter-Bethe (BEB) model of Kim and Rudd (Phys. Rev. A 50, 3954), a formula with no fitted constant, on the binding and kinetic energies of Hartree–Fock orbitals from PySCF 2.15.1. Those are in def2-TZVP. The level with the largest share (95%) of the orbital that ωB97X-D3(BJ)'s ion lacks is moved to ωB97M-V's vertical ionisation energy, as is any that lies above that, and the others keep Hartree–Fock's energies, which are often too deep. The rates depend strongly on those levels, so they're rougher than the peak. It's the total over all the ions that a collision gives, but leaves out excitation followed by autoionisation. Orbitals of like energies are listed together. Atoms beyond Ne have that basis uncontracted, and SBKJC core potentials, after Huo and Kim (Chem. Phys. Lett. 319, 576). Ionisation from those cores is left out.", "on_G₀W₀'s_levels": "The same sum, on ωB97X-D3(BJ)'s orbitals in that basis, with their binding energies from PySCF's G₀W₀ (density-fitted, by analytic continuation), and with no level moved. Each estimates a band of the photoelectron spectrum, without spin–orbit coupling, though beyond about 20 eV a real band often breaks up into satellites. Levels that DFT puts deeper than 40 eV only keep DFT's energies, and are marked so. A level's make-up is Löwdin's, in the free atoms' orbitals.", "dipole_and_polarisability": "ωB97M-V without its VV10 term, in PySCF, with all electrons in x2c-TZVPPall and diffuse functions. The polarisability is the electronic part alone, from the dipole in small static fields."}, "checks_against_measurements": ["On 1 measured peak cross section of a transition metal's compound, BEB on Hartree–Fock's levels is off by 0.30 Å² (2.0%), but that is too few to judge. BEB on G₀W₀'s levels is off by 9.7%.", "The rates, and the cross sections away from the peak, aren't checked.", "On 23 measured first photoelectron bands of transition metals' compounds (mostly closed shells), G₀W₀ is off by a mean of 0.25 eV (2.6%) and at most 0.7 eV, which passes the limit of 5% that was set beforehand. Their deeper levels aren't checked.", "On 16 measured polarisabilities (of hydrides, halides, three metallocenes and OsO4), ωB97M-V is off by a mean of 0.31 Å³ (3.6%), which passes the limit of 6% that was set beforehand, as do its trends. It had no case like this one, so this counts as unchecked."], "vertical_ionisation_energy_eV": {"ωB97M-V": 11.33, "PBE0-D3(BJ)": 10.92, "r²SCAN-D4": 10.64, "B2GP-PLYP-D3(BJ)": 11.2, "CCSD(T)": 11.38}, "Hartree–Fock_orbitals_[binding_eV,kinetic_eV,electrons]": [[12.2, 23.9, 2, "moved to the ionisation energy"], [12.5, 25.2, 4], [12.9, 22.9, 2], [13.4, 30.8, 2], [13.8, 25.3, 2], [14.3, 57.2, 2], [14.8, 51.9, 4], [15.1, 52.9, 2], [19.4, 55.6, 4], [28.8, 15.9, 4], [35.5, 73.8, 4], [43.6, 41.4, 6], [70.7, 27.8, 2], [559.8, 794.4, 4]], "BEB_cross_section_Å²": {"12 eV": 0.0753, "15 eV": 1.26, "20 eV": 4.32, "30 eV": 8.5, "50 eV": 12.1, "70 eV": 13.0, "100 eV": 12.9, "200 eV": 10.5, "500 eV": 6.28, "1000 eV": 3.84}, "its_peak": {"eV": 80, "Å²": 13.1}, "BEB_rate_coefficient_for_Maxwellian_electrons_m³_per_s": {"kT = 2 eV": {"value": 1.7e-16, "with_the_methods'_highest_and_lowest_ionisation_energies": [1.7e-16, 2e-16]}, "kT = 3 eV": {"value": 1.8e-15, "with_the_methods'_highest_and_lowest_ionisation_energies": [1.8e-15, 2e-15]}, "kT = 5 eV": {"value": 1.4e-14, "with_the_methods'_highest_and_lowest_ionisation_energies": [1.4e-14, 1.5e-14]}, "kT = 10 eV": {"value": 8.3e-14, "with_the_methods'_highest_and_lowest_ionisation_energies": [8.3e-14, 8.6e-14]}}, "on_G₀W₀'s_levels": {"G₀W₀_levels_[binding_eV,kinetic_eV,electrons,make-up]": [[11.4, 25.5, 2, "95% Cl 3p"], [11.7, 29.2, 4, "83% Cl 3p"], [12.1, 25.1, 2, "85% Cl 3p"], [12.3, 37.4, 2, "63% Cl 3p, 33% O 2p"], [12.6, 54.8, 2, "83% O 2p"], [12.8, 26.1, 2, "81% Cl 3p"], [13.1, 44.9, 2, "55% O 2p, 26% Cl 3p"], [13.3, 50.3, 4, "72% O 2p"], [17.6, 57.2, 4, "68% O 2p"], [24.1, 16.0, 4, "90% Cl 3s"], [30.8, 75.1, 4, "71% O 2s"], [38.6, 40.8, 6, "93% Zr 4p"], [62.1, 27.8, 2, "97% Zr 4s", "DFT's"], [523.5, 793.8, 4, "100% O 1s", "DFT's"]], "BEB_cross_section_Å²": {"12 eV": 0.123, "15 eV": 2.11, "20 eV": 5.61, "30 eV": 10.3, "50 eV": 14.2, "70 eV": 15.1, "100 eV": 14.8, "200 eV": 11.9, "500 eV": 7.07, "1000 eV": 4.3}, "its_peak": {"eV": 76, "Å²": 15.1}, "BEB_rate_coefficient_for_Maxwellian_electrons_m³_per_s": {"kT = 2 eV": 2.6e-16, "kT = 3 eV": 2.6e-15, "kT = 5 eV": 1.9e-14, "kT = 10 eV": 1e-13}, "agreement": "Its first level, at 11.45 eV, is 1% above ωB97M-V's vertical ionisation energy without its spin–orbit shift. Its peak is 16% above that on Hartree–Fock's levels, and its rate at kT = 3 eV is 42% above theirs."}, "in_ωB97M-V": {"dipole_moment_D": 3.86, "mean_polarisability_Å³": 11.3}, "atoms_in_ωB97X-D3(BJ)_Å": "Zr 0.000 0.000 0.000; Cl 2.283 -0.576 -0.057; Cl -0.373 1.963 -1.248; O -0.516 0.305 1.801; H -0.856 0.362 2.689; O -1.015 -1.414 -0.755; H -1.583 -2.132 -1.022", "run_times": ["ωB97X-D3(BJ) relaxations of a neutral species, with its vibrations, and its single points in four functionals and with spin–orbit coupling, and its ions at that structure, its Hartree–Fock orbitals and its dipole in small fields, in PySCF (7 atoms): 570 s on 4 vCPUs (AMD EPYC).", "ωB97X-D3(BJ) single points of a neutral and its cation, with the neutral's Hartree–Fock orbitals and G0W0 levels, in PySCF (7 atoms): 52 s on 4 vCPUs (Intel Xeon)."]}